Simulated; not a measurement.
{"formula": "Fr5AuO2Te", "space_group": "P4/mmm", "property": "spin–orbit splittings at the band edges", "method": {"name": "r²SCAN with spin–orbit coupling", "program": "dft", "known_error": "In our tests on 11 semiconductors with no atom heavier than tellurium, r²SCAN's split-off energies were typically 5% under the measured ones (in Carrier and Wei, arXiv:cond-mat/0403409), while its gaps are usually too narrow, and its spin splittings have had only one test against measurement (Sakano et al., arXiv:1205.3005)."}, "notes": ["The bands, and so the gap, were made self-consistent with spin–orbit coupling, with no atom moved.", "The crystal has an inversion, which with time reversal keeps every level twofold, so no band's spins are split.", "The remaining notes are on the crystal's structure and ground state.", "Nearly all the compounds of Fr from which the hull is built are copies of like elements' compounds, so a missing competing phase is likelier than usual.", "Without spin–orbit coupling, a narrow gap in r²SCAN+rVV10 of a compound of Sb, Te, Hg or Tl can be too wide as well as too narrow."], "values": {"r²SCAN_gap_without_the_coupling_eV": 1.03, "r²SCAN_gap_with_the_coupling_eV": 0.98, "valence_top_at": "Z", "conduction_bottom_at": "Γ", "valence_spin_splitting_meV": 0, "valence_spin_splitting_coefficient_α_eV_Å": 0, "conduction_spin_splitting_meV": 0, "conduction_spin_splitting_coefficient_α_eV_Å": 0}, "structure": {"cell": {"a": 6.053, "c": 9.849}, "sites": [["Fr", "1a", 0, 0, 0], ["Fr", "4i", 0, 0.5, 0.2722], ["Au", "1b", 0, 0, 0.5], ["O", "2g", 0, 0, 0.2966], ["Te", "1c", 0.5, 0.5, 0]], "relaxed_in": "r²SCAN+rVV10", "starting_structure": "a guess, made by putting other elements into another crystal's structure, with its cell estimated from like compounds, by learned potentials and a fit to DFT's volumes"}, "ground_state": {"method": "r²SCAN+rVV10", "program": "dft", "energy_above_hull_meV_per_atom": 0, "magnetic_order": "none"}, "notes_on_the_results": {"notes": ["Without the coupling, neither edge is a threefold level that lies clear of the other bands, so no split-off energy is given."]}, "run_times": {"this_property": ["r²SCAN single point, 2 runs (9 atoms): 28 s (36 k-points) and 37 s (100 k-points) on 4 vCPUs (Intel Xeon).", "r²SCAN single point with band energies, 2 runs (9 atoms, 36 k-points): 18 s (bands at 12 k-points) and 26 s (bands at 42 k-points) on 4 vCPUs.", "r²SCAN+SOC single point with band energies (9 atoms, 36 k-points, with a search for the band edges over many further k-points): 5.1 min on 16 vCPUs (Intel Xeon).", "Together these used 89 vCPU-minutes."]}}